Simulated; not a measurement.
{"material": "amorphous Y₀.₆Dy₀.₄O₁.₂₉N₀.₁₄ on GaN", "family": "amorphous insulators on GaN and silicon carbide", "design": {"channel": "GaN", "host": "Y", "guest": "Dy", "share": 0.4, "nitrogen": 0.1}, "what": "one periodic stack of partly crystallised Y₀.₆Dy₀.₄O₁.₂₉N₀.₁₄ and GaN(0001), with two interfaces", "formula": "Dy17Ga120Y26H18N127O63", "method": "Quenched from the melt with the learned potential PET-MAD, and partly relaxed in r²SCAN (our DFT code) with the channel's inner planes held. The barriers use this stack's line-up, HSE06 edges for the channel, and dielectric-dependent PBE0 edges for the vibrating glass. The channel is two mirrored halves, whose backs are capped with hydrogen and face each other across a gap.", "check_against_measurements": {"summary": "Barriers for holes were compared with 18 photoemission values from three groups, mostly of simple oxides on GaN. A change of insulator within one group's values was 0.63 eV off, against 1.03 eV for predicting no change, but among the metal oxides alone it was hardly better than predicting no change. Barriers for electrons failed the same check (1.6 eV off, no better than no change), and oxynitrides, the interface's own dipole and the other properties are unchecked.", "properties": {"barrier for holes": {"bar": "missed, with an error in a change of 0.63 eV, where 0.5 was allowed and predicting no change gives 1.03", "least_change_taken_as_resolved": "0.65 eV"}}, "failed": {"barrier for electrons": "an error in a change of 1.63 eV, against a bar of 0.50 and 1.60 for predicting no change"}}, "known_limit": "Against 12 measured cases on GaN and SiC, ten of this method's conduction edges were within about 0.8 eV, as often high as low. MgO's was about 3 eV too low, and that of an oxide of Al and Ti 1.5 eV too high. So a change in the barrier for electrons between insulators was no better than predicting none. Where our DFT code holds a lanthanide's 4f shell in the core, it uses pslibrary's PAW files with an added f projector. That projector was set by agreement with VASP, so a repeat in VASP isn't wholly independent.", "caveats": ["The learned potential treated Dy as Y. DFT has Dy with its 4f shell in the core, so the edges leave out any 4f levels.", "By our own rule, a cell is partly crystallised if its cations' strongest Bragg peak is over half a perfect crystal's. Glassy ones have 0.15 to 0.4 of it, and some lie between.", "The hybrid's gaps of these glasses can miss those of real films by about 2 eV either way. Silica's is 9.9 eV against a measured 8.9 (Afanas'ev and Stesmans, 2000), and MgO's barriers on GaN are 2.3 eV for holes and 0.1 for electrons, against a measured 1.2 and 2.8 (Supardan and colleagues, 2019)."], "quench_ps": 13.8, "partly_crystallised": true, "strongest_bragg_peak_of_the_cations": 0.717, "barriers_ev": {"electrons": 1.148, "holes": -0.222}, "r2scan_gap_at_one_k_point_ev": 1.68, "largest_force_left_ev_angstrom": 0.053, "structure_from_learned_potential": {"lattice_angstrom": [[9.567, 5.524, 0.0], [-9.567, 5.524, 0.0], [0.0, 0.0, 46.131]], "sites_fractional": [["Ga", 0.0127, 0.5045, 0.606], ["Ga", 0.163, 0.855, 0.6105], ["Ga", 0.0223, 0.9993, 0.6112], ["Ga", 0.1548, 0.3183, 0.6119], ["Ga", 0.333, 0.6737, 0.6106], ["Ga", 0.3507, 0.1809, 0.6088], ["Ga", 0.4945, 0.51, 0.6084], ["Ga", 0.6754, 0.8395, 0.6005], ["Ga", 0.4902, 0.9971, 0.6063], ["Ga", 0.6731, 0.3406, 0.6071], ["Ga", 0.8342, 0.6619, 0.6093], ["Ga", 0.8273, 0.1694, 0.61], ["N", 0.1735, 0.6848, 0.5957], ["N", 0.3316, 0.0081, 0.5929], ["N", 0.1759, 0.169, 0.5946], ["N", 0.3218, 0.4991, 0.5962], ["N", 0.5039, 0.8347, 0.5945], ["N", 0.5101, 0.3503, 0.5937], ["N", 0.6695, 0.6686, 0.5945], ["N", 0.8464, 0.0074, 0.5975], ["N", 0.6611, 0.1655, 0.5942], ["N", 0.8421, 0.503, 0.5938], ["N", 0.9899, 0.8267, 0.5928], ["N", 0.9966, 0.328, 0.5943], ["Ga", 0.1681, 0.6707, 0.5528], ["Ga", 0.3318, 0.001, 0.5515], ["Ga", 0.1683, 0.1674, 0.5526], ["Ga", 0.3302, 0.4989, 0.5532], ["Ga", 0.4982, 0.8327, 0.5512], ["Ga", 0.5007, 0.3349, 0.5518], ["Ga", 0.6673, 0.6644, 0.5513], ["Ga", 0.8386, 0.0039, 0.5522], ["Ga", 0.6663, 0.1668, 0.552], ["Ga", 0.8347, 0.5008, 0.5517], ["Ga", 0.999, 0.8323, 0.5517], ["Ga", 0.0003, 0.3324, 0.5522], ["N", 0.0, 0.5, 0.538], ["N", 0.1667, 0.8333, 0.538], ["N", 0.0, 0.0, 0.538], ["N", 0.1667, 0.3333, 0.538], ["N", 0.3333, 0.6667, 0.538], ["N", 0.3333, 0.1667, 0.538], ["N", 0.5, 0.5, 0.538], ["N", 0.6667, 0.8333, 0.538], ["N", 0.5, 0.0, 0.538], ["N", 0.6667, 0.3333, 0.538], ["N", 0.8333, 0.6667, 0.538], ["N", 0.8333, 0.1667, 0.538], ["Ga", 0.0, 0.5, 0.4956], ["Ga", 0.1667, 0.8333, 0.4956], ["Ga", 0.0, 0.0, 0.4956], ["Ga", 0.1667, 0.3333, 0.4956], ["Ga", 0.3333, 0.6667, 0.4956], ["Ga", 0.3333, 0.1667, 0.4956], ["Ga", 0.5, 0.5, 0.4956], ["Ga", 0.6667, 0.8333, 0.4956], ["Ga", 0.5, 0.0, 0.4956], ["Ga", 0.6667, 0.3333, 0.4956], ["Ga", 0.8333, 0.6667, 0.4956], ["Ga", 0.8333, 0.1667, 0.4956], ["N", 0.1667, 0.6667, 0.4817], ["N", 0.3333, 1.0, 0.4817], ["N", 0.1667, 0.1667, 0.4817], ["N", 0.3333, 0.5, 0.4817], ["N", 0.5, 0.8333, 0.4817], ["N", 0.5, 0.3333, 0.4817], ["N", 0.6667, 0.6667, 0.4817], ["N", 0.8333, 1.0, 0.4817], ["N", 0.6667, 0.1667, 0.4817], ["N", 0.8333, 0.5, 0.4817], ["N", 0.0, 0.8333, 0.4817], ["N", 1.0, 0.3333, 0.4817], ["Ga", 0.1667, 0.6667, 0.4393], ["Ga", 0.3333, 1.0, 0.4393], ["Ga", 0.1667, 0.1667, 0.4393], ["Ga", 0.3333, 0.5, 0.4393], ["Ga", 0.5, 0.8333, 0.4393], ["Ga", 0.5, 0.3333, 0.4393], ["Ga", 0.6667, 0.6667, 0.4393], ["Ga", 0.8333, 1.0, 0.4393], ["Ga", 0.6667, 0.1667, 0.4393], ["Ga", 0.8333, 0.5, 0.4393], ["Ga", 0.0, 0.8333, 0.4393], ["Ga", 1.0, 0.3333, 0.4393], ["N", 0.0, 0.5, 0.4254], ["N", 0.1667, 0.8333, 0.4254], ["N", 0.0, 0.0, 0.4254], ["N", 0.1667, 0.3333, 0.4254], ["N", 0.3333, 0.6667, 0.4254], ["N", 0.3333, 0.1667, 0.4254], ["N", 0.5, 0.5, 0.4254], ["N", 0.6667, 0.8333, 0.4254], ["N", 0.5, 0.0, 0.4254], ["N", 0.6667, 0.3333, 0.4254], ["N", 0.8333, 0.6667, 0.4254], ["N", 0.8333, 0.1667, 0.4254], ["Ga", 0.0, 0.5, 0.383], ["Ga", 0.1667, 0.8333, 0.383], ["Ga", 0.0, 0.0, 0.383], ["Ga", 0.1667, 0.3333, 0.383], ["Ga", 0.3333, 0.6667, 0.383], ["Ga", 0.3333, 0.1667, 0.383], ["Ga", 0.5, 0.5, 0.383], ["Ga", 0.6667, 0.8333, 0.383], ["Ga", 0.5, 0.0, 0.383], ["Ga", 0.6667, 0.3333, 0.383], ["Ga", 0.8333, 0.6667, 0.383], ["Ga", 0.8333, 0.1667, 0.383], ["N", 0.1667, 0.6667, 0.3691], ["N", 0.3333, 1.0, 0.3691], ["N", 0.1667, 0.1667, 0.3691], ["N", 0.3333, 0.5, 0.3691], ["N", 0.5, 0.8333, 0.3691], ["N", 0.5, 0.3333, 0.3691], ["N", 0.6667, 0.6667, 0.3691], ["N", 0.8333, 1.0, 0.3691], ["N", 0.6667, 0.1667, 0.3691], ["N", 0.8333, 0.5, 0.3691], ["N", 0.0, 0.8333, 0.3691], ["N", 1.0, 0.3333, 0.3691], ["H", 0.3333, 1.0, 0.347], ["H", 0.1667, 0.1667, 0.347], ["H", 0.3333, 0.5, 0.347], ["H", 0.5, 0.8333, 0.347], ["H", 0.6667, 0.6667, 0.347], ["H", 0.6667, 0.1667, 0.347], ["H", 0.8333, 0.5, 0.347], ["H", 0.0, 0.8333, 0.347], ["H", 1.0, 0.3333, 0.347], ["Ga", 0.9884, 0.4836, 0.9989], ["Ga", 0.1703, 0.8277, 0.9993], ["Ga", 0.9951, 0.9967, 0.0086], ["Ga", 0.1665, 0.3303, 0.0085], ["Ga", 0.3223, 0.6606, 0.998], ["Ga", 0.3239, 0.1464, 0.9949], ["Ga", 0.4915, 0.49, 0.9982], ["Ga", 0.667, 0.8157, 0.0014], ["Ga", 0.5092, 0.9969, 0.997], ["Ga", 0.6566, 0.3362, 0.9996], ["Ga", 0.8393, 0.6624, 0.9996], ["Ga", 0.8314, 0.1615, 0.0001], ["N", 0.1549, 0.6552, 0.0139], ["N", 0.3377, 0.9917, 0.0133], ["N", 0.1655, 0.1618, 0.0142], ["N", 0.3315, 0.4988, 0.014], ["N", 0.4987, 0.8223, 0.0124], ["N", 0.4828, 0.3204, 0.0129], ["N", 0.6643, 0.6484, 0.0145], ["N", 0.8266, 0.993, 0.0154], ["N", 0.6687, 0.1706, 0.0132], ["N", 0.8297, 0.4938, 0.0143], ["N", 0.0028, 0.8329, 0.0138], ["N", 0.9978, 0.3254, 0.0151], ["Ga", 0.1651, 0.6649, 0.0558], ["Ga", 0.3348, 0.9995, 0.0552], ["Ga", 0.1694, 0.1664, 0.0579], ["Ga", 0.3363, 0.5031, 0.0569], ["Ga", 0.4992, 0.8325, 0.0553], ["Ga", 0.4977, 0.3316, 0.0552], ["Ga", 0.6664, 0.6635, 0.0564], ["Ga", 0.8305, 0.9996, 0.0578], ["Ga", 0.6658, 0.1674, 0.0556], ["Ga", 0.8325, 0.4986, 0.0562], ["Ga", 0.0006, 0.8307, 0.0571], ["Ga", 0.9979, 0.3331, 0.0575], ["N", 0.0, 0.5, 0.0702], ["N", 0.1667, 0.8333, 0.0702], ["N", 0.0, 0.0, 0.0702], ["N", 0.1667, 0.3333, 0.0702], ["N", 0.3333, 0.6667, 0.0702], ["N", 0.3333, 0.1667, 0.0702], ["N", 0.5, 0.5, 0.0702], ["N", 0.6667, 0.8333, 0.0702], ["N", 0.5, 0.0, 0.0702], ["N", 0.6667, 0.3333, 0.0702], ["N", 0.8333, 0.6667, 0.0702], ["N", 0.8333, 0.1667, 0.0702], ["Ga", 0.0, 0.5, 0.1126], ["Ga", 0.1667, 0.8333, 0.1126], ["Ga", 0.0, 0.0, 0.1126], ["Ga", 0.1667, 0.3333, 0.1126], ["Ga", 0.3333, 0.6667, 0.1126], ["Ga", 0.3333, 0.1667, 0.1126], ["Ga", 0.5, 0.5, 0.1126], ["Ga", 0.6667, 0.8333, 0.1126], ["Ga", 0.5, 0.0, 0.1126], ["Ga", 0.6667, 0.3333, 0.1126], ["Ga", 0.8333, 0.6667, 0.1126], ["Ga", 0.8333, 0.1667, 0.1126], ["N", 0.1667, 0.6667, 0.1265], ["N", 0.3333, 1.0, 0.1265], ["N", 0.1667, 0.1667, 0.1265], ["N", 0.3333, 0.5, 0.1265], ["N", 0.5, 0.8333, 0.1265], ["N", 0.5, 0.3333, 0.1265], ["N", 0.6667, 0.6667, 0.1265], ["N", 0.8333, 1.0, 0.1265], ["N", 0.6667, 0.1667, 0.1265], ["N", 0.8333, 0.5, 0.1265], ["N", 0.0, 0.8333, 0.1265], ["N", 1.0, 0.3333, 0.1265], ["Ga", 0.1667, 0.6667, 0.1689], ["Ga", 0.3333, 1.0, 0.1689], ["Ga", 0.1667, 0.1667, 0.1689], ["Ga", 0.3333, 0.5, 0.1689], ["Ga", 0.5, 0.8333, 0.1689], ["Ga", 0.5, 0.3333, 0.1689], ["Ga", 0.6667, 0.6667, 0.1689], ["Ga", 0.8333, 1.0, 0.1689], ["Ga", 0.6667, 0.1667, 0.1689], ["Ga", 0.8333, 0.5, 0.1689], ["Ga", 0.0, 0.8333, 0.1689], ["Ga", 1.0, 0.3333, 0.1689], ["N", 0.0, 0.5, 0.1828], ["N", 0.1667, 0.8333, 0.1828], ["N", 0.0, 0.0, 0.1828], ["N", 0.1667, 0.3333, 0.1828], ["N", 0.3333, 0.6667, 0.1828], ["N", 0.3333, 0.1667, 0.1828], ["N", 0.5, 0.5, 0.1828], ["N", 0.6667, 0.8333, 0.1828], ["N", 0.5, 0.0, 0.1828], ["N", 0.6667, 0.3333, 0.1828], ["N", 0.8333, 0.6667, 0.1828], ["N", 0.8333, 0.1667, 0.1828], ["Ga", 0.0, 0.5, 0.2252], ["Ga", 0.1667, 0.8333, 0.2252], ["Ga", 0.0, 0.0, 0.2252], ["Ga", 0.1667, 0.3333, 0.2252], ["Ga", 0.3333, 0.6667, 0.2252], ["Ga", 0.3333, 0.1667, 0.2252], ["Ga", 0.5, 0.5, 0.2252], ["Ga", 0.6667, 0.8333, 0.2252], ["Ga", 0.5, 0.0, 0.2252], ["Ga", 0.6667, 0.3333, 0.2252], ["Ga", 0.8333, 0.6667, 0.2252], ["Ga", 0.8333, 0.1667, 0.2252], ["N", 0.1667, 0.6667, 0.2391], ["N", 0.3333, 1.0, 0.2391], ["N", 0.1667, 0.1667, 0.2391], ["N", 0.3333, 0.5, 0.2391], ["N", 0.5, 0.8333, 0.2391], ["N", 0.5, 0.3333, 0.2391], ["N", 0.6667, 0.6667, 0.2391], ["N", 0.8333, 1.0, 0.2391], ["N", 0.6667, 0.1667, 0.2391], ["N", 0.8333, 0.5, 0.2391], ["N", 0.0, 0.8333, 0.2391], ["N", 1.0, 0.3333, 0.2391], ["H", 0.3333, 1.0, 0.2612], ["H", 0.1667, 0.1667, 0.2612], ["H", 0.3333, 0.5, 0.2612], ["H", 0.5, 0.8333, 0.2612], ["H", 0.6667, 0.6667, 0.2612], ["H", 0.6667, 0.1667, 0.2612], ["H", 0.8333, 0.5, 0.2612], ["H", 0.0, 0.8333, 0.2612], ["H", 1.0, 0.3333, 0.2612], ["Dy", 0.818, 0.3005, 0.7354], ["O", 0.7791, 0.1538, 0.6493], ["O", 0.9459, 0.4229, 0.9602], ["O", 0.8062, 0.1021, 0.7243], ["O", 0.8503, 0.1503, 0.9612], ["Dy", 0.2523, 0.495, 0.8045], ["Y", 0.5979, 0.6815, 0.8764], ["O", 0.8369, 0.4623, 0.8953], ["O", 0.1425, 0.5328, 0.9053], ["O", 0.5319, 0.7905, 0.9099], ["O", 0.5291, 0.1735, 0.9095], ["O", 0.2378, 0.4495, 0.7556], ["Y", 0.8959, 0.9937, 0.8755], ["O", 0.7637, 0.1199, 0.9052], ["O", 0.0597, 0.0742, 0.7065], ["Y", 0.6924, 0.5958, 0.9381], ["Y", 0.7785, 0.5816, 0.7375], ["O", 0.9319, 0.8008, 0.7251], ["O", 0.5589, 0.4764, 0.9008], ["O", 0.3513, 0.0553, 0.7012], ["O", 0.0043, 0.2279, 0.8769], ["O", 0.0164, 0.39, 0.7026], ["Y", 0.3949, 0.2847, 0.929], ["Y", 0.1505, 0.07, 0.8033], ["O", 0.0508, 0.991, 0.8479], ["Dy", 0.5835, 0.4492, 0.6716], ["O", 0.3549, 0.6294, 0.7066], ["Y", 0.8494, 0.9359, 0.7396], ["O", 0.7322, 0.7993, 0.9653], ["O", 0.7145, 0.6578, 0.8421], ["O", 0.7961, 0.9011, 0.6769], ["Dy", 0.0123, 0.8873, 0.9374], ["Y", 0.1597, 0.5961, 0.7381], ["Y", 0.2135, 0.4782, 0.6714], ["O", 0.9278, 0.5116, 0.7528], ["Dy", 0.2958, 0.8353, 0.7967], ["O", 0.6375, 0.3702, 0.9602], ["Y", 0.6228, 0.517, 0.8051], ["O", 0.3297, 0.1981, 0.8812], ["N", 0.3083, 0.8316, 0.7444], ["Dy", 0.8957, 0.6667, 0.8696], ["N", 0.127, 0.2634, 0.6522], ["Dy", 0.1647, 0.9176, 0.7383], ["O", 0.6832, 0.9019, 0.853], ["O", 0.3587, 0.3332, 0.7072], ["Dy", 0.4777, 0.2469, 0.7333], ["O", 0.4802, 0.5934, 0.7932], ["O", 0.1075, 0.4636, 0.8415], ["Dy", 0.5538, 0.162, 0.8079], ["Dy", 0.5878, 0.1467, 0.6687], ["Dy", 0.5792, 0.325, 0.872], ["N", 0.1149, 0.9474, 0.6437], ["Dy", 0.2264, 0.9681, 0.8651], ["O", 0.5632, 0.445, 0.757], ["Y", 0.2268, 0.3198, 0.8654], ["O", 0.7025, 0.3574, 0.6468], ["O", 0.0041, 0.0742, 0.7698], ["N", 0.8043, 0.7694, 0.9026], ["O", 0.0806, 0.7004, 0.6942], ["O", 0.2332, 0.3398, 0.9206], ["Dy", 0.5433, 0.9555, 0.7428], ["O", 0.6131, 0.1857, 0.7594], ["Y", 0.5823, 0.0016, 0.8774], ["Y", 0.942, 0.8215, 0.6769], ["Y", 0.3136, 0.839, 0.6819], ["O", 0.2791, 0.1375, 0.7591], ["Y", 0.0553, 0.6134, 0.9357], ["O", 0.6674, 0.1876, 0.8494], ["Y", 0.5899, 0.8109, 0.8081], ["O", 0.532, 0.9579, 0.7932], ["O", 0.0564, 0.4986, 0.6445], ["O", 0.0855, 0.808, 0.9032], ["Y", 0.7092, 0.2386, 0.9393], ["O", 0.2679, 0.6314, 0.96], ["N", 0.2739, 0.099, 0.956], ["O", 0.6284, 0.8163, 0.7554], ["O", 0.4351, 0.976, 0.6444], ["O", 0.1568, 0.6122, 0.786], ["N", 0.5531, 0.0134, 0.9575], ["Y", 0.5625, 0.7519, 0.6779], ["O", 0.1048, 0.7428, 0.8433], ["Y", 0.4691, 0.5734, 0.7422], ["O", 0.6291, 0.6219, 0.7056], ["Y", 0.9731, 0.6282, 0.7996], ["O", 0.4732, 0.5022, 0.9582], ["Dy", 0.9002, 0.3561, 0.8608], ["O", 0.3798, 0.7274, 0.8263], ["O", 0.8917, 0.6703, 0.9604], ["Y", 0.0127, 0.2585, 0.9251], ["O", 0.524, 0.3219, 0.8272], ["O", 0.9625, 0.043, 0.9227], ["O", 0.2201, 0.2874, 0.8181], ["O", 0.824, 0.6338, 0.6508], ["O", 0.8079, 0.6565, 0.7809], ["Dy", 0.3509, 0.5699, 0.925], ["Y", 0.2384, 0.1512, 0.6731], ["O", 0.1108, 0.8585, 0.7836], ["Y", 0.3613, 0.9626, 0.9339], ["O", 0.3584, 0.8912, 0.8856], ["Dy", 0.167, 0.2366, 0.7409], ["O", 0.8361, 0.4865, 0.8337], ["O", 0.1692, 0.8153, 0.9596], ["O", 0.5379, 0.9338, 0.6945], ["O", 0.335, 0.0285, 0.822], ["N", 0.6959, 0.3615, 0.7055], ["O", 0.504, 0.5618, 0.6476], ["Dy", 0.9183, 0.1376, 0.6797], ["O", 0.3493, 0.6931, 0.6508], ["Y", 0.7098, 0.9408, 0.9374], ["Y", 0.9079, 0.4919, 0.6734], ["Y", 0.2404, 0.6603, 0.8647], ["O", 0.3659, 0.5462, 0.8734], ["O", 0.4258, 0.2395, 0.6475]]}, "structure_after_r2scan": {"lattice_angstrom": [[9.567, 5.524, 0.0], [-9.567, 5.524, 0.0], [0.0, 0.0, 46.131]], "sites_fractional": [["Ga", 0.0143, 0.5062, 0.6062], ["Ga", 0.1651, 0.8573, 0.6106], ["Ga", 0.0238, 0.0008, 0.611], ["Ga", 0.1574, 0.3202, 0.6121], ["Ga", 0.3354, 0.6758, 0.6106], ["Ga", 0.3521, 0.1823, 0.6088], ["Ga", 0.4976, 0.512, 0.6083], ["Ga", 0.6776, 0.8408, 0.6013], ["Ga", 0.4924, 0.999, 0.6068], ["Ga", 0.6746, 0.3423, 0.6074], ["Ga", 0.8368, 0.6639, 0.6093], ["Ga", 0.8295, 0.1716, 0.61], ["N", 0.1755, 0.6863, 0.5957], ["N", 0.3341, 0.0097, 0.5931], ["N", 0.1778, 0.1709, 0.5945], ["N", 0.3246, 0.5013, 0.5962], ["N", 0.5064, 0.837, 0.5945], ["N", 0.5119, 0.3517, 0.5937], ["N", 0.6724, 0.6706, 0.5943], ["N", 0.8478, 0.0092, 0.5973], ["N", 0.6629, 0.1674, 0.5943], ["N", 0.8438, 0.5044, 0.5939], ["N", 0.9924, 0.8283, 0.5927], ["N", 0.9989, 0.3302, 0.5943], ["Ga", 0.1684, 0.6711, 0.553], ["Ga", 0.3319, 0.0011, 0.5517], ["Ga", 0.1686, 0.1678, 0.5527], ["Ga", 0.3305, 0.4991, 0.5533], ["Ga", 0.4987, 0.8332, 0.5515], ["Ga", 0.501, 0.3351, 0.5519], ["Ga", 0.6678, 0.665, 0.5514], ["Ga", 0.8388, 0.0042, 0.5525], ["Ga", 0.6663, 0.167, 0.5522], ["Ga", 0.8349, 0.501, 0.5519], ["Ga", 0.9991, 0.8323, 0.5517], ["Ga", 0.0005, 0.3326, 0.5524], ["N", 0.0, 0.5, 0.538], ["N", 0.1667, 0.8333, 0.538], ["N", 0.0, 0.0, 0.538], ["N", 0.1667, 0.3333, 0.538], ["N", 0.3333, 0.6667, 0.538], ["N", 0.3333, 0.1667, 0.538], ["N", 0.5, 0.5, 0.538], ["N", 0.6667, 0.8333, 0.538], ["N", 0.5, 0.0, 0.538], ["N", 0.6667, 0.3333, 0.538], ["N", 0.8333, 0.6667, 0.538], ["N", 0.8333, 0.1667, 0.538], ["Ga", 0.0, 0.5, 0.4956], ["Ga", 0.1667, 0.8333, 0.4956], ["Ga", 0.0, 0.0, 0.4956], ["Ga", 0.1667, 0.3333, 0.4956], ["Ga", 0.3333, 0.6667, 0.4956], ["Ga", 0.3333, 0.1667, 0.4956], ["Ga", 0.5, 0.5, 0.4956], ["Ga", 0.6667, 0.8333, 0.4956], ["Ga", 0.5, 0.0, 0.4956], ["Ga", 0.6667, 0.3333, 0.4956], ["Ga", 0.8333, 0.6667, 0.4956], ["Ga", 0.8333, 0.1667, 0.4956], ["N", 0.1667, 0.6667, 0.4817], ["N", 0.3333, 1.0, 0.4817], ["N", 0.1667, 0.1667, 0.4817], ["N", 0.3333, 0.5, 0.4817], ["N", 0.5, 0.8333, 0.4817], ["N", 0.5, 0.3333, 0.4817], ["N", 0.6667, 0.6667, 0.4817], ["N", 0.8333, 1.0, 0.4817], ["N", 0.6667, 0.1667, 0.4817], ["N", 0.8333, 0.5, 0.4817], ["N", 0.0, 0.8333, 0.4817], ["N", 1.0, 0.3333, 0.4817], ["Ga", 0.1667, 0.6667, 0.4393], ["Ga", 0.3333, 1.0, 0.4393], ["Ga", 0.1667, 0.1667, 0.4393], ["Ga", 0.3333, 0.5, 0.4393], ["Ga", 0.5, 0.8333, 0.4393], ["Ga", 0.5, 0.3333, 0.4393], ["Ga", 0.6667, 0.6667, 0.4393], ["Ga", 0.8333, 1.0, 0.4393], ["Ga", 0.6667, 0.1667, 0.4393], ["Ga", 0.8333, 0.5, 0.4393], ["Ga", 0.0, 0.8333, 0.4393], ["Ga", 1.0, 0.3333, 0.4393], ["N", 0.0, 0.5, 0.4254], ["N", 0.1667, 0.8333, 0.4254], ["N", 0.0, 0.0, 0.4254], ["N", 0.1667, 0.3333, 0.4254], ["N", 0.3333, 0.6667, 0.4254], ["N", 0.3333, 0.1667, 0.4254], ["N", 0.5, 0.5, 0.4254], ["N", 0.6667, 0.8333, 0.4254], ["N", 0.5, 0.0, 0.4254], ["N", 0.6667, 0.3333, 0.4254], ["N", 0.8333, 0.6667, 0.4254], ["N", 0.8333, 0.1667, 0.4254], ["Ga", 0.0, 0.5, 0.383], ["Ga", 0.1667, 0.8333, 0.383], ["Ga", 0.0, 0.0, 0.383], ["Ga", 0.1667, 0.3333, 0.383], ["Ga", 0.3333, 0.6667, 0.383], ["Ga", 0.3333, 0.1667, 0.383], ["Ga", 0.5, 0.5, 0.383], ["Ga", 0.6667, 0.8333, 0.383], ["Ga", 0.5, 0.0, 0.383], ["Ga", 0.6667, 0.3333, 0.383], ["Ga", 0.8333, 0.6667, 0.383], ["Ga", 0.8333, 0.1667, 0.383], ["N", 0.1667, 0.6667, 0.3691], ["N", 0.3333, 1.0, 0.3691], ["N", 0.1667, 0.1667, 0.3691], ["N", 0.3333, 0.5, 0.3691], ["N", 0.5, 0.8333, 0.3691], ["N", 0.5, 0.3333, 0.3691], ["N", 0.6667, 0.6667, 0.3691], ["N", 0.8333, 1.0, 0.3691], ["N", 0.6667, 0.1667, 0.3691], ["N", 0.8333, 0.5, 0.3691], ["N", 0.0, 0.8333, 0.3691], ["N", 1.0, 0.3333, 0.3691], ["H", 0.3333, 1.0, 0.347], ["H", 0.1667, 0.1667, 0.347], ["H", 0.3333, 0.5, 0.347], ["H", 0.5, 0.8333, 0.347], ["H", 0.6667, 0.6667, 0.347], ["H", 0.6667, 0.1667, 0.347], ["H", 0.8333, 0.5, 0.347], ["H", 0.0, 0.8333, 0.347], ["H", 1.0, 0.3333, 0.347], ["Ga", 0.9892, 0.4854, 0.9981], ["Ga", 0.1679, 0.8276, 0.9984], ["Ga", 0.9954, 0.9979, 0.0077], ["Ga", 0.166, 0.3316, 0.0078], ["Ga", 0.323, 0.6631, 0.9979], ["Ga", 0.323, 0.1476, 0.9948], ["Ga", 0.4906, 0.4913, 0.9979], ["Ga", 0.6664, 0.8173, 0.0012], ["Ga", 0.5075, 0.9973, 0.9967], ["Ga", 0.6564, 0.3388, 0.9996], ["Ga", 0.8381, 0.663, 0.9993], ["Ga", 0.8305, 0.1621, 0.0002], ["N", 0.1548, 0.6564, 0.0136], ["N", 0.3354, 0.9913, 0.0129], ["N", 0.1653, 0.1633, 0.0143], ["N", 0.3312, 0.5003, 0.0138], ["N", 0.4992, 0.8243, 0.0125], ["N", 0.4831, 0.3224, 0.013], ["N", 0.6639, 0.6497, 0.0142], ["N", 0.8268, 0.9938, 0.0153], ["N", 0.6676, 0.1719, 0.013], ["N", 0.8307, 0.4955, 0.014], ["N", 0.0015, 0.833, 0.0136], ["N", 0.9973, 0.3268, 0.0148], ["Ga", 0.1649, 0.6652, 0.0555], ["Ga", 0.3345, 0.9991, 0.0549], ["Ga", 0.1693, 0.1665, 0.0575], ["Ga", 0.3361, 0.5032, 0.0566], ["Ga", 0.4992, 0.8328, 0.0551], ["Ga", 0.4974, 0.3318, 0.0551], ["Ga", 0.6663, 0.6635, 0.0561], ["Ga", 0.8306, 0.9995, 0.0575], ["Ga", 0.6655, 0.1675, 0.0553], ["Ga", 0.8328, 0.4989, 0.0558], ["Ga", 0.0006, 0.8308, 0.0567], ["Ga", 0.9979, 0.3334, 0.0571], ["N", 0.0, 0.5, 0.0702], ["N", 0.1667, 0.8333, 0.0702], ["N", 0.0, 0.0, 0.0702], ["N", 0.1667, 0.3333, 0.0702], ["N", 0.3333, 0.6667, 0.0702], ["N", 0.3333, 0.1667, 0.0702], ["N", 0.5, 0.5, 0.0702], ["N", 0.6667, 0.8333, 0.0702], ["N", 0.5, 0.0, 0.0702], ["N", 0.6667, 0.3333, 0.0702], ["N", 0.8333, 0.6667, 0.0702], ["N", 0.8333, 0.1667, 0.0702], ["Ga", 0.0, 0.5, 0.1126], ["Ga", 0.1667, 0.8333, 0.1126], ["Ga", 0.0, 0.0, 0.1126], ["Ga", 0.1667, 0.3333, 0.1126], ["Ga", 0.3333, 0.6667, 0.1126], ["Ga", 0.3333, 0.1667, 0.1126], ["Ga", 0.5, 0.5, 0.1126], ["Ga", 0.6667, 0.8333, 0.1126], ["Ga", 0.5, 0.0, 0.1126], ["Ga", 0.6667, 0.3333, 0.1126], ["Ga", 0.8333, 0.6667, 0.1126], ["Ga", 0.8333, 0.1667, 0.1126], ["N", 0.1667, 0.6667, 0.1265], ["N", 0.3333, 1.0, 0.1265], ["N", 0.1667, 0.1667, 0.1265], ["N", 0.3333, 0.5, 0.1265], ["N", 0.5, 0.8333, 0.1265], ["N", 0.5, 0.3333, 0.1265], ["N", 0.6667, 0.6667, 0.1265], ["N", 0.8333, 1.0, 0.1265], ["N", 0.6667, 0.1667, 0.1265], ["N", 0.8333, 0.5, 0.1265], ["N", 0.0, 0.8333, 0.1265], ["N", 1.0, 0.3333, 0.1265], ["Ga", 0.1667, 0.6667, 0.1689], ["Ga", 0.3333, 1.0, 0.1689], ["Ga", 0.1667, 0.1667, 0.1689], ["Ga", 0.3333, 0.5, 0.1689], ["Ga", 0.5, 0.8333, 0.1689], ["Ga", 0.5, 0.3333, 0.1689], ["Ga", 0.6667, 0.6667, 0.1689], ["Ga", 0.8333, 1.0, 0.1689], ["Ga", 0.6667, 0.1667, 0.1689], ["Ga", 0.8333, 0.5, 0.1689], ["Ga", 0.0, 0.8333, 0.1689], ["Ga", 1.0, 0.3333, 0.1689], ["N", 0.0, 0.5, 0.1828], ["N", 0.1667, 0.8333, 0.1828], ["N", 0.0, 0.0, 0.1828], ["N", 0.1667, 0.3333, 0.1828], ["N", 0.3333, 0.6667, 0.1828], ["N", 0.3333, 0.1667, 0.1828], ["N", 0.5, 0.5, 0.1828], ["N", 0.6667, 0.8333, 0.1828], ["N", 0.5, 0.0, 0.1828], ["N", 0.6667, 0.3333, 0.1828], ["N", 0.8333, 0.6667, 0.1828], ["N", 0.8333, 0.1667, 0.1828], ["Ga", 0.0, 0.5, 0.2252], ["Ga", 0.1667, 0.8333, 0.2252], ["Ga", 0.0, 0.0, 0.2252], ["Ga", 0.1667, 0.3333, 0.2252], ["Ga", 0.3333, 0.6667, 0.2252], ["Ga", 0.3333, 0.1667, 0.2252], ["Ga", 0.5, 0.5, 0.2252], ["Ga", 0.6667, 0.8333, 0.2252], ["Ga", 0.5, 0.0, 0.2252], ["Ga", 0.6667, 0.3333, 0.2252], ["Ga", 0.8333, 0.6667, 0.2252], ["Ga", 0.8333, 0.1667, 0.2252], ["N", 0.1667, 0.6667, 0.2391], ["N", 0.3333, 1.0, 0.2391], ["N", 0.1667, 0.1667, 0.2391], ["N", 0.3333, 0.5, 0.2391], ["N", 0.5, 0.8333, 0.2391], ["N", 0.5, 0.3333, 0.2391], ["N", 0.6667, 0.6667, 0.2391], ["N", 0.8333, 1.0, 0.2391], ["N", 0.6667, 0.1667, 0.2391], ["N", 0.8333, 0.5, 0.2391], ["N", 0.0, 0.8333, 0.2391], ["N", 1.0, 0.3333, 0.2391], ["H", 0.3333, 1.0, 0.2612], ["H", 0.1667, 0.1667, 0.2612], ["H", 0.3333, 0.5, 0.2612], ["H", 0.5, 0.8333, 0.2612], ["H", 0.6667, 0.6667, 0.2612], ["H", 0.6667, 0.1667, 0.2612], ["H", 0.8333, 0.5, 0.2612], ["H", 0.0, 0.8333, 0.2612], ["H", 1.0, 0.3333, 0.2612], ["Dy", 0.8242, 0.3064, 0.7355], ["O", 0.7837, 0.1591, 0.6493], ["O", 0.9486, 0.4263, 0.9594], ["O", 0.8137, 0.1067, 0.7243], ["O", 0.845, 0.1498, 0.9613], ["Dy", 0.2571, 0.5016, 0.8042], ["Y", 0.5956, 0.6866, 0.8762], ["O", 0.8609, 0.4916, 0.8953], ["O", 0.1457, 0.5394, 0.9052], ["O", 0.5285, 0.793, 0.9096], ["O", 0.5229, 0.1736, 0.9091], ["O", 0.243, 0.4555, 0.7554], ["Y", 0.8941, 0.0012, 0.8748], ["O", 0.7584, 0.1253, 0.9055], ["O", 0.0639, 0.0788, 0.7063], ["Y", 0.6884, 0.598, 0.9375], ["Y", 0.7843, 0.5882, 0.7371], ["O", 0.9374, 0.8081, 0.7248], ["O", 0.559, 0.4796, 0.8998], ["O", 0.3581, 0.0611, 0.7011], ["O", 0.9967, 0.2341, 0.8768], ["O", 0.0195, 0.3932, 0.7026], ["Y", 0.3902, 0.2871, 0.9287], ["Y", 0.1575, 0.0795, 0.8032], ["O", 0.0476, 0.9936, 0.8475], ["Dy", 0.5807, 0.4479, 0.6722], ["O", 0.3594, 0.6374, 0.7065], ["Y", 0.8562, 0.9418, 0.7407], ["O", 0.7278, 0.8013, 0.9649], ["O", 0.7117, 0.6745, 0.8403], ["O", 0.8011, 0.9069, 0.6737], ["Dy", 0.0033, 0.8875, 0.9362], ["Y", 0.1645, 0.6024, 0.738], ["Y", 0.2135, 0.4833, 0.6717], ["O", 0.9323, 0.518, 0.7527], ["Dy", 0.3018, 0.8418, 0.7965], ["O", 0.6371, 0.3725, 0.9603], ["Y", 0.6295, 0.5252, 0.8045], ["O", 0.3272, 0.2046, 0.8798], ["N", 0.3163, 0.8395, 0.7443], ["Dy", 0.8961, 0.6789, 0.8682], ["N", 0.1328, 0.2694, 0.6524], ["Dy", 0.1712, 0.9243, 0.7382], ["O", 0.6822, 0.911, 0.8534], ["O", 0.367, 0.3382, 0.7067], ["Dy", 0.4841, 0.2519, 0.7337], ["O", 0.4837, 0.5985, 0.7925], ["O", 0.1057, 0.4682, 0.8412], ["Dy", 0.5586, 0.1676, 0.8077], ["Dy", 0.5939, 0.1498, 0.6695], ["Dy", 0.56, 0.3202, 0.8707], ["N", 0.1181, 0.953, 0.6432], ["Dy", 0.2231, 0.9706, 0.8646], ["O", 0.5698, 0.4521, 0.7565], ["Y", 0.2186, 0.3261, 0.8653], ["O", 0.7033, 0.3609, 0.6469], ["O", 0.0126, 0.0835, 0.7698], ["N", 0.8016, 0.7749, 0.9026], ["O", 0.0883, 0.7041, 0.6948], ["O", 0.2284, 0.3418, 0.9204], ["Dy", 0.5518, 0.9623, 0.7433], ["O", 0.6193, 0.1897, 0.7591], ["Y", 0.5789, 0.0087, 0.8773], ["Y", 0.9459, 0.8281, 0.6767], ["Y", 0.3228, 0.8429, 0.6833], ["O", 0.2843, 0.1444, 0.7588], ["Y", 0.0423, 0.6126, 0.9331], ["O", 0.6668, 0.1986, 0.8498], ["Y", 0.5942, 0.8138, 0.8088], ["O", 0.5378, 0.9631, 0.7935], ["O", 0.0566, 0.5018, 0.6446], ["O", 0.0829, 0.8182, 0.9017], ["Y", 0.698, 0.2316, 0.9401], ["O", 0.2741, 0.6408, 0.96], ["N", 0.2718, 0.1015, 0.956], ["O", 0.6342, 0.8219, 0.7553], ["O", 0.4404, 0.9805, 0.6449], ["O", 0.1614, 0.6187, 0.7857], ["N", 0.545, 0.0109, 0.9571], ["Y", 0.5684, 0.7553, 0.6776], ["O", 0.1073, 0.7502, 0.8424], ["Y", 0.4745, 0.5808, 0.7423], ["O", 0.6345, 0.628, 0.7051], ["Y", 0.9793, 0.6379, 0.799], ["O", 0.4701, 0.5013, 0.9578], ["Dy", 0.8983, 0.3693, 0.8608], ["O", 0.3823, 0.73, 0.8263], ["O", 0.8852, 0.671, 0.9599], ["Y", 0.0077, 0.2634, 0.925], ["O", 0.5228, 0.3272, 0.8253], ["O", 0.9591, 0.0483, 0.9221], ["O", 0.2195, 0.2929, 0.8183], ["O", 0.8323, 0.64, 0.6506], ["O", 0.8145, 0.6669, 0.7801], ["Dy", 0.3491, 0.5737, 0.9248], ["Y", 0.2429, 0.1544, 0.6734], ["O", 0.1176, 0.8669, 0.7833], ["Y", 0.3532, 0.9598, 0.9335], ["O", 0.3545, 0.8932, 0.8852], ["Dy", 0.1725, 0.2427, 0.7406], ["O", 0.8346, 0.499, 0.8333], ["O", 0.1598, 0.8145, 0.9586], ["O", 0.548, 0.9398, 0.6947], ["O", 0.341, 0.0348, 0.8224], ["N", 0.7014, 0.3653, 0.7058], ["O", 0.5139, 0.5679, 0.647], ["Dy", 0.9219, 0.1421, 0.68], ["O", 0.3528, 0.696, 0.6506], ["Y", 0.7087, 0.9419, 0.9364], ["Y", 0.9104, 0.4977, 0.6736], ["Y", 0.241, 0.6654, 0.8643], ["O", 0.3641, 0.549, 0.8731], ["O", 0.4272, 0.2428, 0.6472]]}, "definitions": "The barrier for holes is the channel's valence edge less the insulator's, and that for electrons is the insulator's conduction edge less the channel's. By our own rule, the glass's valence edge passes over one filled level for every 20 anions, which in oxides usually puts it 0.2 to 0.7 eV under the highest, and with nitrogen can put it further. Its conduction edge passes over up to as many empty levels that are spread over fewer than ten atoms.", "run_times": ["r²SCAN and HSE06 on the channel's crystal in our DFT code (4 atoms): 11 s on 16 vCPUs (Intel Xeon).", "melt, quench and vibrations of the glass with PET-MAD, 6 runs (97 atoms): 1,072 to 1,913 s each on 4 vCPUs (AMD EPYC, Intel Xeon).", "r²SCAN relaxation of the glass in our DFT code, 6 runs (97 atoms): 138 to 640 s each on 16 vCPUs (AMD EPYC, Intel Xeon).", "levels of the glass in our DFT code, once with HSE06 and twice with dielectric-dependent PBE0, 6 runs (97 atoms): 222 to 451 s each on 16 vCPUs (AMD EPYC, Intel Xeon).", "melt and quench of the insulator on the channel with PET-MAD, 10 runs (281 atoms): 1,366 to 1,872 s each on 16 vCPUs (AMD EPYC, Intel Xeon).", "r²SCAN relaxation of the stack in our DFT code, 10 runs (371 atoms): 379 to 1,293 s each on 16 vCPUs (AMD EPYC, Intel Xeon)."]}